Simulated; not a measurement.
{"formula": "Rb2Mo9S11", "space_group": "R-3c", "property": "plasma frequency and Fermi velocity", "method": {"name": "r²SCAN", "program": "The DFT code and BoltzTraP2 26.3.1", "known_error": "In our tests on 28 metals, its plasma frequencies missed the measured ones by 13% in the median and were mostly too high, most of all in the magnets Fe and FeSn, at 1.7 and 2.6 times the measured."}, "notes": ["BoltzTraP2 interpolated the bands from 517 irreducible k-points. The sums over the Fermi surface are at 300 K, without spin–orbit coupling. The plasma frequency is Drude's, unscreened. All electrons are taken to have one mean free path λ, which isn't calculated. Correlations that make electrons heavier are left out."], "values": {"plasma_frequency_eV": 1.27, "rms_fermi_velocity_1e5_m_per_s": 1.69, "resistivity_times_mean_free_path_1e-16_ohm_m2": 55.3, "lowest_plasma_frequency_eV": 1.22, "highest_plasma_frequency_eV": 1.37, "resistivity_times_mean_free_path_along_best_axis_1e-16_ohm_m2": 47.6, "resistivity_times_mean_free_path_along_worst_axis_1e-16_ohm_m2": 60.2}, "structure": {"cell": {"a": 9.438, "c": 36.002}, "sites": [["Rb", "12c", 0, 0, 0.0506], ["Mo", "18e", 0.1649, 0, 0.25], ["Mo", "36f", 0.0082, 0.1646, 0.8127], ["S", "12c", 0, 0, 0.1361], ["S", "18e", 0.6981, 0, 0.25], ["S", "36f", 0.0232, 0.3743, 0.8587]], "relaxed_in": "r²SCAN", "starting_structure": "a measured one from the Crystallography Open Database"}, "ground_state": {"method": "r²SCAN", "program": "dft", "energy_above_hull_meV_per_atom": 20, "magnetic_order": "none"}, "notes_on_the_results": {"notes": ["The plasma frequency is 1.22 eV in the ab plane and 1.37 along c, with a root mean square of 1.27. On their own k-mesh, these sums have 0.46 states per eV and atom at the Fermi level.", "The resistivity times λ is 60.2 × 10⁻¹⁶ Ω m² in the ab plane and 47.6 along c, with a harmonic mean of 55.3.", "The remaining notes are on the crystal's structure and ground state.", "The ground state's Fermi level lies about 0.4 eV below a gap of about 0.4 eV, with 4 holes between them for every 44 atoms."]}, "run_times": {"this_property": ["r²SCAN single point with band energies, 9 runs (44 atoms, 108 k-points): from 19 s (bands at 16 k-points) to 3.8 min (bands at 517 k-points) on 16 vCPUs, summing to 17 min.", "BoltzTraP2, band interpolation and Boltzmann transport, 5 runs (44 atoms, 12 bands): from 2 s (16 irreducible k-points) to 4 s (517 irreducible k-points) on 4 vCPUs (AMD EPYC), summing to 15 s.", "Together these used 4.4 vCPU-hours."]}}